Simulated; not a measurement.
{"formula": "Sc4MgSb5", "space_group": "Immm", "property": "electric field gradients and quadrupole couplings", "method": {"name": "r²SCAN+rVV10", "program": "dft", "known_error": "In our tests on 74 crystals, 83 quadrupole couplings of various elements lay typically 10% from the measured ones, and within 25% four times in five, though small ones can be far off."}, "notes": ["The gradients are for atoms at rest. Vzz is the tensor's principal value of largest size. A coupling is the size of eQVzz/h, for the isotope's tabulated quadrupole moment Q (Stone, IAEA, INDC(NDS)-0833, 2021). A site's number counts its element's sites in the structure's order.", "Spin–orbit coupling is left out, which can move the gradients at and beside Sb. In our tests it moved some heavy elements' by next to nothing, and Bi's in Bi₂Se₃ by over half."], "caution": "Some of these results are doubtful; see the notes after them.", "values": {"sites": {"Sc1": {"Vzz_1e21_V_per_m2": 0.34, "asymmetry": 0.21, "isotope": "45Sc", "quadrupole_coupling_size_MHz": 1.81, "highest_NQR_line_MHz": 0.386}, "Sc2": {"Vzz_1e21_V_per_m2": -0.19, "asymmetry": 0.27, "isotope": "45Sc", "quadrupole_coupling_size_MHz": 0.994, "highest_NQR_line_MHz": 0.211}, "Mg": {"Vzz_1e21_V_per_m2": -0.31, "asymmetry": 0.24, "isotope": "25Mg", "quadrupole_coupling_size_MHz": 1.49, "highest_NQR_line_MHz": 0.443}, "Sb1": {"Vzz_1e21_V_per_m2": 5.95, "asymmetry": 0.18, "Vzz_axis": "along b (towards a neighbouring Mg)", "isotope": "121Sb", "quadrupole_coupling_size_MHz": 78.2, "highest_NQR_line_MHz": 23.3}, "Sb2": {"Vzz_1e21_V_per_m2": -2.17, "asymmetry": 0.39, "Vzz_axis": "along b (towards a neighbouring Sc)", "isotope": "121Sb", "quadrupole_coupling_size_MHz": 28.5, "highest_NQR_line_MHz": 8.31}, "Sb3": {"Vzz_1e21_V_per_m2": 1.84, "asymmetry": 0.69, "Vzz_axis": "along c", "isotope": "121Sb", "quadrupole_coupling_size_MHz": 24.2, "highest_NQR_line_MHz": 6.73}}}, "structure": {"cell": {"a": 4.146, "b": 5.863, "c": 20.89}, "sites": [["Sc", "4i", 0, 0, 0.2004], ["Sc", "4i", 0, 0, 0.4011], ["Mg", "2a", 0, 0, 0], ["Sb", "2d", 0.5, 0, 0.5], ["Sb", "4j", 0.5, 0, 0.1028], ["Sb", "4j", 0.5, 0, 0.3004]], "relaxed_in": "r²SCAN+rVV10", "starting_structure": "a calculated one from the Alexandria database"}, "ground_state": {"method": "r²SCAN+rVV10", "program": "dft", "energy_above_hull_meV_per_atom": 59, "magnetic_order": "none"}, "notes_on_the_results": {"notes": ["At Sb1, a coarser mesh of k-points changes the gradient by 6%.", "By Löwdin's projections, Sb1's p orbital along the axis of Vzz holds 1.46 electrons, and the two across it 1.39 each on average; Sb2's p orbital along the axis of Vzz holds 1.39 electrons, and the two across it 1.42 each on average; Sb3's p orbital along the axis of Vzz holds 1.34 electrons, and the two across it 1.36 each on average. These counts move charge from anions to cations, so they compare only between sites with like neighbours, and to about 0.03 electron. In our tests an imbalance of under 0.2 electron followed the gradient poorly.", "At Sc1, Sc2 and Mg, a coarser mesh of k-points may change the gradient by up to a quarter, or by 0.04 × 10²¹ V/m² where it is small."]}, "run_times": {"this_property": ["r²SCAN+rVV10 single point with electric field gradients, 2 runs (10 atoms): 28 s (675 k-points) and 55 s (1,620 k-points) on 16 vCPUs (Intel Xeon).", "r²SCAN+rVV10 single point (10 atoms, 392 k-points): 14 s on 16 vCPUs (AMD EPYC).", "Together these used 26 vCPU-minutes."]}}